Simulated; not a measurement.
{"formula": "Sr3Ca2Pd2", "space_group": "C2/m", "property": "relaxed structure and formation energy", "method": {"name": "r²SCAN", "program": "dft", "known_error": "On alloys and other crystals with few anions or none in our tests, it missed measured formation enthalpies by 0.05 eV per atom and volumes by 1.5% on average. Its competing phases and elements may have used any of our builds. Put on one zero, their energies agreed within 0.13 meV per atom in nine of ten, but about one magnetic run in fifty ended in another state."}, "notes": ["The hull is built from a list of measured and predicted phases of these elements, in the same method. Most of those were relaxed by a learned potential and then loosely by DFT, which in a few left the potential's cell as it was.", "In our tests the cohesive energies of 22 transition metals missed by 0.4 eV per atom on average, and a compound carries its elements' errors in proportion.", "The states at the Fermi level are averaged over about 0.1 eV.", "A label such as Sr1 counts that element's sites, in the structure's order.", "The formation energy is relative to fcc Sr (ferromagnetic in r²SCAN, unlike the real metal; the moments lower that metal by about 8 meV per Sr atom), fcc Ca and fcc Pd (ferromagnetic in r²SCAN, unlike the real metal; the moments lower that metal by about 10 meV per Pd atom).", "Our list of phases has no other structure of this formula, so none was compared."], "structure": {"cell": {"a": 13.784, "b": 4.155, "c": 9.031, "beta": 111.23}, "sites": [["Sr", "2a", 0, 0, 0], ["Sr", "4i", 0.1245, 0, 0.4323], ["Ca", "4i", 0.3186, 0, 0.172], ["Pd", "4i", 0.3181, 0, 0.7929]], "relaxed_in": "r²SCAN", "before_relaxation": {"source": "a calculated one from the Alexandria database", "space_group": "C2/m", "cell": {"a": 13.71, "b": 4.182, "c": 9.048, "beta": 111.43}, "sites": [["Sr", "2a", 0, 0, 0], ["Sr", "4i", 0.1247, 0, 0.4347], ["Ca", "4i", 0.3209, 0, 0.1717], ["Pd", "4i", 0.3184, 0, 0.7929]]}}, "values": {"formation_energy_eV_per_atom": -0.409, "energy_above_hull_meV_per_atom": 29, "cohesive_energy_eV_per_atom": 2.95, "band_gap_eV": 0.0, "states_at_fermi_level_per_eV_per_atom": 0.43, "unenhanced_sommerfeld_coefficient_mJ_per_K2_per_mol_of_atoms": 1.02, "density_g_per_cm3": 3.83, "volume_Å3_per_atom": 34.44, "magnetic_order": "none", "dimensions_of_bonding": 3, "is_polar": false, "nearest_neighbours_Å": {"Ca–Pd": 2.9, "Sr–Pd": 3.2}, "neighbours": {"Sr1": "4 Pd at 3.27 Å, 2 Sr at 3.65 Å and 4 Ca at 3.97 Å", "Sr2": "3 Pd (2 at 3.20 and 1 at 3.38 Å), 6 Sr at 3.65 to 4.16 Å and 3 Ca (2 at 3.96 and 1 at 4.15 Å)", "Ca": "3 Pd (2 at 2.90 and 1 at 3.42 Å, the nearest two 92° apart), 2 Ca at 3.65 Å and 4 Sr (2 at 3.96 and 2 at 3.97 Å)", "Pd": "3 Ca (2 at 2.90 and 1 at 3.42 Å) and 5 Sr (2 at 3.20, 2 at 3.27 and 1 at 3.38 Å)"}, "lowest_mixture_of_other_formulas": [{"formula": "Sr7Pd3", "space_group": "Pnma", "share_of_atoms": 0.449, "formation_energy_eV_per_atom": -0.425, "structure_is_by_analogy": true}, {"formula": "Ca7Pd3", "space_group": "Pnma", "share_of_atoms": 0.408, "formation_energy_eV_per_atom": -0.503, "structure_is_by_analogy": true}, {"formula": "Sr4Pd", "space_group": "I4/mmm", "share_of_atoms": 0.143, "formation_energy_eV_per_atom": -0.294, "structure_is_from": "OQMD"}], "energy_above_that_mixture_meV_per_atom": 29}, "notes_on_the_results": {"notes": ["DFT reaches this structure both by itself and after a learned potential has taken the relaxation's first steps. No distortion of lower symmetry was looked for, except any that an order of spins or orbitals brings, so the crystal may be unstable against one.", "The relaxed crystal is itself among the listed phases, one from Alexandria.", "No moments survive from a start with parallel spins."]}, "run_times": {"relaxation_and_ground_state": ["The learned potential PET-MAD, first guess at the structure, which DFT may not use (7 atoms): 10 s on 4 vCPUs (AMD EPYC).", "r²SCAN single point, 4 runs (7 atoms): from 11 s (144 k-points, light settings) to 30 s (48 k-points, spin-polarised) on 4 vCPUs (AMD EPYC), summing to 88 s.", "r²SCAN single point (7 atoms, 441 k-points): 12 s on 16 vCPUs (AMD EPYC).", "r²SCAN relaxation, 2 runs (7 atoms): 9 s (180 k-points, 3 steps) and 51 s (189 k-points, spin-polarised, 7 steps) on 16 vCPUs (AMD EPYC).", "r²SCAN relaxation (7 atoms, 81 k-points, 3 steps): 14 s on 4 vCPUs (AMD EPYC).", "r²SCAN single point with band energies (7 atoms, 200 k-points, bands at 282 k-points): 12 s on 16 vCPUs (AMD EPYC).", "Together these used 30 vCPU-minutes."]}}